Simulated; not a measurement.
{"formula": "Sc3NTe3", "space_group": "P2_1/c", "property": "electric field gradients and quadrupole couplings", "method": {"name": "r²SCAN", "program": "dft", "known_error": "In our tests on 74 crystals, 83 quadrupole couplings of various elements lay typically 10% from the measured ones, and within 25% four times in five, though small ones can be far off."}, "notes": ["The gradients are for atoms at rest. Vzz is the tensor's principal value of largest size. A coupling is the size of eQVzz/h, for the isotope's tabulated quadrupole moment Q (Stone, IAEA, INDC(NDS)-0833, 2021). A site's number counts its element's sites in the structure's order.", "Spin–orbit coupling is left out, which can move the gradients at and beside Te. In our tests it moved some heavy elements' by next to nothing, and Bi's in Bi₂Se₃ by over half.", "The remaining notes are on the crystal's structure and ground state.", "With spin–orbit coupling a gap in r²SCAN is usually too narrow, so it needn't be nearer the real one than the gap without."], "caution": "Some of these results are doubtful; see the notes after them.", "structure": {"cell": {"a": 7.679, "b": 11.37, "c": 8.217, "beta": 108.58}, "sites": [["Sc", "4e", 0.0963, 0.0227, 0.3664], ["Sc", "4e", 0.2636, 0.7085, 0.1417], ["Sc", "4e", 0.3378, 0.0836, 0.7915], ["N", "4e", 0.1739, 0.5357, 0.1207], ["Te", "4e", 0.0096, 0.2339, 0.6944], ["Te", "4e", 0.2777, 0.5192, 0.5924], ["Te", "4e", 0.4528, 0.2007, 0.523]], "relaxed_in": "r²SCAN", "starting_structure": "a guess, made by putting other elements into another crystal's structure, and relaxing or resizing it with learned potentials"}, "values": {"sites": {"Sc1": {"Vzz_1e21_V_per_m2": 5.39, "asymmetry": 0.71, "Vzz_axis": "at 85° to its shortest bond (to N)", "isotope": "45Sc", "quadrupole_coupling_size_MHz": 28.7, "highest_NQR_line_MHz": 5.82}, "Sc2": {"Vzz_1e21_V_per_m2": -5.12, "asymmetry": 0.39, "Vzz_axis": "towards a neighbouring N", "isotope": "45Sc", "quadrupole_coupling_size_MHz": 27.3, "highest_NQR_line_MHz": 5.75}, "Sc3": {"Vzz_1e21_V_per_m2": -4.68, "asymmetry": 0.2, "Vzz_axis": "towards a neighbouring N", "isotope": "45Sc", "quadrupole_coupling_size_MHz": 24.9, "highest_NQR_line_MHz": 5.32}, "N": {"Vzz_1e21_V_per_m2": 0.51, "asymmetry": 0.5, "isotope": "14N", "quadrupole_coupling_size_MHz": 0.253, "highest_NQR_line_MHz": 0.221}, "Te1": {"Vzz_1e21_V_per_m2": 5.1, "asymmetry": 0.99}, "Te2": {"Vzz_1e21_V_per_m2": -4.85, "asymmetry": 0.49}, "Te3": {"Vzz_1e21_V_per_m2": -11.3, "asymmetry": 0.23}}}, "ground_state": {"method": "r²SCAN", "program": "dft", "energy_above_hull_meV_per_atom": 80, "magnetic_order": "none"}, "notes_on_the_results": {"notes": ["Where the asymmetry is near 1, Vzz's sign and axis say little.", "The remaining notes are on the crystal's structure and ground state.", "The ground state's band edges weren't searched for again with spin–orbit coupling, so its gap with that may be too wide.", "Without spin–orbit coupling, a narrow gap in r²SCAN of a compound of Sb, Te, Hg or Tl can be too wide as well as too narrow."]}, "run_times": {"this_property": ["r²SCAN single point with electric field gradients (28 atoms, 60 k-points): 24 s on 16 vCPUs (AMD EPYC)."]}}